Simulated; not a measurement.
{"formula": "TiMnIrSi", "space_group": "F-43m", "property": "band gap under pressure", "method": {"name": "r²SCAN, from cells of slightly less and more volume with the shape and atoms relaxed, at 0 K", "program": "dft", "known_error": "In our tests of r²SCAN on nine mostly stiff crystals without moments, the gap's dE/d ln V was on average 1.0 eV from the measured one and its dE/dP 7 meV per GPa, though a soft crystal's error per GPa can be many times that."}, "notes": ["The slopes leave out spin–orbit coupling, which can change them.", "The remaining notes are on the crystal's structure and ground state.", "In an intermetallic compound, boride, carbide or silicide of a transition metal, the gap in r²SCAN can be too wide as well as too narrow."], "values": {"gap_slope_with_pressure_meV_per_GPa": -5.5, "gap_slope_with_log_volume_eV": 1.43, "least_direct_gap_slope_with_log_volume_eV": 1.75, "hydrostatic_bulk_modulus_GPa": 258}, "structure": {"cell": {"a": 5.88}, "sites": [["Ti", "4a", 0, 0, 0], ["Mn", "4c", 0.25, 0.25, 0.25], ["Ir", "4d", 0.75, 0.75, 0.75], ["Si", "4b", 0.5, 0.5, 0.5]], "relaxed_in": "r²SCAN", "starting_structure": "a calculated one from the Open Quantum Materials Database"}, "ground_state": {"method": "r²SCAN", "program": "dft", "energy_above_hull_meV_per_atom": 80, "band_gap_eV": 0.5, "band_gap_with_spin_orbit_eV": 0.5, "magnetic_order": "none"}, "notes_on_the_results": {"notes": ["With 2% less and more volume (steps of 0.02 in ln V), and the shape and atoms relaxed, the pressure changes by +5.39 and −4.93 GPa, which is a bulk modulus of 258 GPa.", "The r²SCAN gap changes by −30 meV when squeezed and by +27 meV when stretched, so dE/d ln V is 1.43 eV and dE/dP is −5.5 meV per GPa.", "The least direct gap changes by −36 meV when squeezed and by +34 meV when stretched, so its dE/d ln V is 1.75 eV and its dE/dP is −6.8 meV per GPa."]}, "run_times": {"this_property": ["r²SCAN relaxation in a fixed cell, 3 runs (4 atoms, 9×9×9 k-mesh, 1 step): 6 to 7 s each on 4 vCPUs (AMD EPYC), summing to 20 s.", "r²SCAN single point with band energies, 3 runs (4 atoms, 432 k-points, bands at 33 k-points): 5 to 7 s each on 4 vCPUs (AMD EPYC), summing to 18 s.", "Together these used 2.5 vCPU-minutes."]}}